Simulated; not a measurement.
{"formula": "PuBrCl2", "space_group": "Cc", "property": "band gap", "method": {"name": "HSE06, without phonons or spin–orbit coupling", "program": "dft", "known_error": "We have no test on such magnets, and in our tests on four magnetic dioxides of actinides HSE06 missed the measured gap by 0.3 eV on average."}, "notes": ["The least direct gap is taken within one spin.", "Spin–orbit coupling, which is left out, splits a partly filled f shell, and may change this gap markedly.", "Coordinates of k are in the reciprocal axes of the conventional cell.", "The remaining notes are on the crystal's structure and ground state.", "A partly filled 5f shell has several states in r²SCAN, and a calculation can end in one that is up to 0.1 eV per atom above the lowest, with another gap and another ranking of the magnetic orders.", "r²SCAN puts the filled 5f levels of plutonium too high and the empty ones too low, so the real gap may be much wider than r²SCAN's, as it was by 1.5 to 2 eV in our tests of three dioxides.", "r²SCAN+rVV10 can choose the wrong magnetic order, or give one to a crystal that really has none."], "caution": "The crystal's structure or ground state is in some doubt; see the notes after the results.", "structure": {"cell": {"a": 6.542, "b": 11.745, "c": 7.221, "beta": 110.51}, "sites": [["Pu", "4a", 0, 0.0917, 0], ["Br", "4a", 0.2643, 0.0815, 0.7543], ["Cl", "4a", 0.2618, 0.2492, 0.2457], ["Cl", "4a", 0.2715, 0.4237, 0.7471]], "relaxed_in": "r²SCAN+rVV10", "starting_structure": "a calculated one from the Alexandria database"}, "values": {"band_gap_eV": 3.27, "gap_type": "indirect, but nearly direct", "valence_top_at": "zone-boundary point k = (0.5, 0.5, 0)", "conduction_bottom_at": "Γ", "least_direct_gap_eV": 3.28, "least_direct_gap_at": "Γ", "band_gap_with_spin_orbit_eV": null}, "ground_state": {"method": "r²SCAN+rVV10", "program": "dft", "energy_above_hull_meV_per_atom": 87, "band_gap_eV": 0.85, "band_gap_with_spin_orbit_eV": 0.7, "magnetic_order": "ferromagnetic"}, "notes_on_the_results": {"notes": ["Both edges belong to the majority spin.", "HSE06 with spin–orbit coupling isn't set up here for magnets. The change that the coupling makes in r²SCAN+rVV10 would leave a gap of 3.12 eV, but what it does to this partly filled shell there needn't hold in HSE06.", "The remaining notes are on the crystal's structure and ground state.", "The ground state's moments on plutonium are the spins alone, without the orbital moments that spin–orbit coupling brings. The real moments on plutonium, and their order, may be quite different, or they may vanish."]}, "run_times": {"this_property": ["HSE06 single point with band energies, 2 runs (8 atoms, 36 k-points, bands at 3 k-points, spin-polarised): 6.0 to 7.0 min each on 16 vCPUs (Intel Xeon).", "PBEsol+U single point, 2 runs (8 atoms, 12 k-points, spin-polarised): 13 to 33 s each on 4 vCPUs (Intel Xeon).", "PBEsol+U search for the lowest filling of the orbitals (8 atoms, 12 k-points, spin-polarised, light settings): 45 s on 4 vCPUs (Intel Xeon).", "Together these used 3.6 vCPU-hours."]}}